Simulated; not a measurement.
{"formula": "TiNiAs", "space_group": "Pnma", "property": "pair of antisites", "of": {"defect": "Ni and Ti on each other's sites", "charge": 0}, "method": {"name": "r²SCAN supercell, relaxed in a fixed cell", "program": "dft", "known_error": "It wasn't checked against measurement; in our tests larger cells changed it by up to 0.52 eV, and may change it by more where the two atoms aren't neighbours or leave their sites."}, "notes": ["Two nearby atoms of unlike elements, from among As, Ni and Ti, were exchanged in a supercell of 48 atoms that repeats every 9.4 Å, and all atoms were relaxed in the fixed cell."], "caution": "The crystal's structure or ground state is in some doubt; see the notes after the results.", "values": {"energy_to_exchange_two_nearby_atoms_eV": 1.81}, "structure": {"cell": {"a": 6.213, "b": 3.702, "c": 7.101}, "sites": [["Ti", "4c", 0.0247, 0.25, 0.1778], ["Ni", "4c", 0.1485, 0.25, 0.565], ["As", "4c", 0.2683, 0.25, 0.8788]], "relaxed_in": "r²SCAN", "starting_structure": "a calculated one from the Materials Project"}, "ground_state": {"method": "r²SCAN", "program": "dft", "energy_above_hull_meV_per_atom": 0, "magnetic_order": "none"}, "notes_on_the_results": {"notes": ["The cheapest pair is Ni–Ti (2.90 Å), whose exchange takes 1.81 eV.", "The mean distance to the atoms that were nearest to each site goes from 2.35 to 2.45 Å with Ti on Ni's site (4 As) and from 2.76 to 2.75 Å with Ni on Ti's site (1 Ti, 5 Ni and 5 As, which end at 2.36 to 3.06 Å). Those atoms are each site's nearest before the swap, and needn't be so afterwards.", "A learned potential (PET-OMat) gave DFT its first guesses, and found no other low minimum by pushing the atoms around this pair, leaving aside any in which it goes back. Also relaxed: Ni–Ti (2.81 Å), 0.29 eV higher; Ni–Ti (2.86 Å), 0.33 eV higher; As–Ni (2.35 Å), 1.20 eV higher; As–Ni (2.33 Å), 1.39 eV higher. That comparison is only on the relaxation's coarser k-points. Further pairs were relaxed only with that potential, which puts As–Ni (2.40 Å), As–Ti (2.61 Å), As–Ti (2.63 Å) and As–Ti (2.67 Å) higher, though it can misrank them.", "The remaining notes are on the crystal's structure and ground state.", "Learned potentials relaxed some other structures of this formula and put them higher, and DFT didn't calculate them, so one may still be lower."]}, "run_times": {"this_property": ["The learned potential PET-OMat, relaxations of a supercell with an antisite pair (48 atoms, 9 defect positions): 31 s on 16 vCPUs (AMD EPYC).", "r²SCAN relaxation in a fixed cell, 3 runs (48 atoms, 3×3×3 k-mesh): from 1.9 min (5 steps) to 2.6 min (6 steps) on 4 vCPUs (Intel Xeon 6975P-C), summing to 7.0 min.", "r²SCAN relaxation in a fixed cell, 2 runs (48 atoms, 3×3×3 k-mesh): 4 s (4 steps) and 5 s (6 steps) on one H100 GPU.", "r²SCAN relaxation in a fixed cell (48 atoms, 3×3×3 k-mesh, 5 steps): 89 s on 16 vCPUs (AMD EPYC).", "r²SCAN single point, 8 runs: from 11 s (12 atoms, 108 k-points) to 6.7 min (48 atoms, 3×3×3 k-mesh, spin-polarised) on 4 vCPUs, summing to 27 min.", "r²SCAN single point (48 atoms, 3×3×3 k-mesh, spin-polarised): 6 s on one H100 GPU.", "r²SCAN single point, 4 runs (48 atoms): from 97 s to 3.5 min (both of those: 3×3×3 k-mesh, spin-polarised) on 16 vCPUs, summing to 9.4 min.", "Together these used 5.3 vCPU-hours and 16 s of an H100.", "Its runs, timed or not, include those on the perfect crystal."]}}